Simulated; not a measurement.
{"material": "amorphous Ge₂₄Te₄₀Se₃₆", "nominal_atomic_percent": {"Ge": 24.0, "Se": 36.0, "Te": 40.0}, "how_its_cells_were_made": "A learned potential (a NEP) cooled 6 melts of about 100 atoms (starting temperature 1200 K) at 0.7 K/ps, under 0.3 GPa, and another, PET-MAD, annealed them. VASP, in r²SCAN+rVV10 without spin, then relaxed each glass's atoms and volume at 0 K. The melts were cooled under a load, which was chosen to bring six trial glasses near their measured densities. So fast a quench leaves more disorder than a real glass has, and the composition may really crystallise or unmix.", "cell": "Number 3 of 6. One cell's values scatter about the glass's.", "atoms_in_the_cell": {"Ge": 24, "Se": 36, "Te": 40}, "structure": {"method": "A learned potential's quench, last relaxed in r²SCAN+rVV10 by our DFT code.", "cubic_cell_side_angstrom": 14.818, "positions_angstrom": {"Ge": [[14.03, 5.65, 11.63], [8.81, 0.98, 3.14], [11.74, 7.93, 5.41], [10.71, 10.94, 3.59], [8.94, 9.13, 12.61], [1.64, 12.6, 7.65], [10.26, 1.93, 5.67], [14.77, 6.08, 4.31], [12.6, 4.76, 14.14], [5.0, 0.17, 5.96], [1.53, 14.47, 4.98], [12.13, 12.13, 6.8], [12.26, 14.13, 10.04], [12.9, 4.09, 6.1], [1.58, 13.94, 13.0], [7.17, 6.61, 12.9], [13.39, 8.41, 14.61], [4.0, 2.1, 11.86], [8.46, 8.16, 4.27], [5.41, 6.37, 4.91], [14.38, 1.87, 13.51], [5.07, 3.69, 6.52], [14.68, 2.18, 11.03], [1.71, 2.06, 14.82]], "Se": [[10.81, 14.03, 11.93], [7.11, 10.14, 4.51], [8.97, 7.38, 14.23], [9.23, 12.39, 2.37], [3.33, 3.27, 8.15], [10.87, 13.58, 8.19], [0.42, 4.55, 6.1], [3.31, 1.22, 4.71], [12.39, 5.57, 4.22], [7.55, 4.33, 12.27], [8.35, 11.3, 13.35], [3.14, 3.52, 13.58], [7.23, 8.24, 11.16], [2.86, 14.79, 14.8], [0.28, 0.12, 3.0], [4.05, 4.46, 4.5], [13.01, 1.51, 9.5], [11.74, 5.1, 11.94], [9.24, 14.65, 5.21], [12.14, 6.54, 0.79], [13.0, 11.33, 3.17], [12.63, 1.87, 5.35], [9.84, 2.45, 7.89], [14.07, 14.28, 13.36], [6.28, 5.67, 7.04], [6.6, 1.91, 6.34], [9.37, 3.2, 3.82], [0.11, 4.92, 13.73], [10.41, 10.67, 5.99], [0.59, 14.8, 7.13], [9.5, 6.99, 6.02], [12.33, 2.44, 14.65], [7.04, 6.58, 3.17], [10.19, 8.77, 2.68], [2.06, 12.19, 5.19], [4.28, 8.47, 5.05]], "Te": [[7.2, 12.68, 7.86], [2.07, 0.58, 10.74], [14.38, 8.25, 11.89], [3.71, 10.19, 9.55], [3.49, 7.5, 10.33], [1.44, 5.78, 2.23], [1.19, 11.41, 0.65], [2.26, 7.71, 12.79], [0.87, 8.6, 1.11], [7.16, 9.95, 1.32], [4.05, 12.29, 2.75], [10.41, 14.46, 1.5], [11.23, 9.53, 11.4], [14.03, 10.89, 8.16], [14.14, 12.4, 10.51], [0.94, 2.64, 2.43], [6.44, 3.58, 1.55], [11.83, 10.36, 14.52], [10.24, 8.31, 9.02], [5.03, 6.48, 14.39], [6.32, 0.92, 2.35], [0.23, 8.58, 5.09], [11.31, 4.74, 8.07], [2.06, 11.38, 12.84], [6.14, 13.22, 4.37], [9.73, 1.5, 11.75], [6.84, 10.12, 7.2], [4.63, 13.81, 8.27], [0.55, 4.41, 9.83], [8.5, 3.79, 14.62], [2.38, 7.95, 6.66], [5.81, 12.27, 0.61], [7.92, 12.0, 10.86], [13.03, 13.36, 4.71], [5.17, 11.68, 11.33], [12.68, 7.44, 8.02], [5.89, 0.43, 12.52], [4.75, 3.97, 10.16], [7.46, 1.06, 10.31], [4.86, 9.21, 14.75]]}}, "density": {"method": "The volume that VASP's r²SCAN+rVV10 gave after the learned potential's quench.", "known_error": "It was about 4% under the measured density in 32 chalcogenide glasses and films.", "g_per_cm3": 4.95}, "thermal_conductivity": {"method": "Calculated by the harmonic theory of Allen and Feldman, in r²SCAN+rVV10 without spin, by our plane-wave PAW DFT code. That relaxed the cell's atoms again at its volume, to 0.003 eV/Å, and found its force constants by perturbation theory, at 300 eV and Γ. They were interpolated to 4×4×4 wavevectors, with the long-ranged forces of the Born charges. A mode's diffusivity sums its couplings to the others by the heat flux, and we gave that sum's delta function a Gaussian's standard deviation of 0.32 meV, which is four spacings of the lower half of the modes. The modes have Bose–Einstein statistics, and the structure is frozen at every temperature. Anharmonicity, the long free paths of sound waves, any electrons' heat and a film's interfaces are left out.", "known_error": "It usually reads low, and it failed its check on changes. For about 35 chalcogenide glasses and films at room temperature, it gave a median of about 0.75 of the measured value, and 0.6 to 1.15 for eight in ten. Most bulk selenides read about 0.7, as did Ge₂Sb₂Te₅, the best-measured film, while one laboratory's films and two Te-rich glasses mostly read high. It followed the changes among bulk Ge–Ga–Se glasses, but among like tellurides it did worse than assuming none. Other temperatures are unchecked, and many such glasses soften or crystallise below 600 K.", "cautions": ["Some of these results are doubtful; see the notes after them."], "at_300_k_w_per_m_k": 0.129, "along_x_y_and_z_at_300_k_w_per_m_k": [0.118, 0.155, 0.115], "by_temperature_w_per_m_k": {"100 K": 0.121, "150 K": 0.126, "200 K": 0.128, "250 K": 0.129, "300 K": 0.129, "400 K": 0.13, "500 K": 0.13, "600 K": 0.13}, "notes_on_the_results": {"cautions": ["In this cell, some interpolated modes away from Γ are imaginary, and are left out.", "In this cell, halving or doubling the Gaussian changes the value at 300 K by 11%.", "In this cell, halving or doubling the Gaussian changes the value at 100 K by 12%."]}}, "dielectric_response": {"method": "Perturbation theory in r²SCAN+rVV10 by our DFT code, on one shifted k-point, with the ions' part from the harmonic modes at Γ. One soft mode can dominate that part in a cell.", "known_error": "These weren't checked against measurements, and defect levels in a quenched cell's gap can inflate them. In 99 chalcogenide cells the electronic constant was a median 6% above that of a method in VASP, and the static one 9%. In this cell, the program warned that the k-points may be too few for this response.", "electronic_dielectric_constant": 12.1, "static_dielectric_constant": 22.0, "mean_born_charges_e": {"Ge": 2.4, "Se": -1.39, "Te": -0.19}}, "run_times": ["r²SCAN+rVV10 relaxation, perturbation theory with a field and Allen–Feldman sums in our DFT code (100 atoms): 2,660 s on 16 vCPUs (AMD EPYC)."]}